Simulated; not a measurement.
{"material": "amorphous SiO₂/largely crystalline HfO₂ with an oxide layer of 75% Gd and 25% Sr", "family": "dipole layers between amorphous silica and largely crystalline hafnia", "design": {"dopant": "Sr", "codopant": "Gd", "share": 75}, "added_cations_1e14_per_cm2": {"Gd": 5.44, "Sr": 1.81}, "method": "Learned potentials made this structure. NEP89 quenched the two films, and PET-MAD relaxed them, and then, with every mass set to 25 u, melted the middle of the stack at 5000 K, held it at 3200 K for 4.5 ps, cooled it to 1400 K in 9 ps and then to 100 K, and relaxed it. r²SCAN in VASP at 420 eV (PAW, Γ point, dipole correction) then relaxed it for up to 12 steps, towards 0.12 eV/Å. Atoms tagged 0 stayed where the potentials put them, and those tagged 2 moved as one body. A threshold shift is the vacuum step of a blank, which is the same stack with a layer of HfO₂, less this stack's. The learned potential is poor for open 4f shells, so it melted Y in place of Gd, and only the DFT relaxation tells the two apart. There Gd is trivalent, with its 4f electrons held in the core, so their levels are left out of the gap. Our DFT code has no PAW file of Eu, Gd or Yb with 4f in the core, so VASP calculated these cells. The undoped ones are our DFT code's.", "check_against_measurements": "This method missed its check: for six elements, differences between mean shifts were 0.32 V off, where 0.25 was allowed and predicting no change gives 0.44. That supports a large change's direction, and not its size. The other quantities are unchecked. Measured with Gd alone, in other stacks: about −0.35 V from a cap of unknown dose, though +0.11 V without the gate's silicon overlayer (Caraveo-Frescas et al., Applied Physics Letters, 2012). Measured with Sr alone, in other stacks: the most negative of five caps of unknown dose (Kirsch et al., Applied Physics Letters, 2008), whose shifts were 0.25 to 0.6 V in size (Sivasubramani et al., VLSI Symposium 2007).", "limits": "There is no silicon channel, gate metal or fixed charge, and the layer was put at the interface by hand. The potentials have no explicit long-range electrostatics. PET-MAD's energies favour large dipoles more than r²SCAN's do, so it probably exaggerates differences between layers. The slab's free faces can set its gap. The melt's height is fixed by an assumed volume for each oxide, which the added thickness mostly repeats.", "note": "This is one small glass. Its step scatters from glass to glass by 0.6 to 1.2 V, depending on the layer, so only the mean of many is a prediction. A state's shares are of its weight inside VASP's PAW spheres, and another division would give other shares.", "zero_of_the_shifts": "The blank only adds HfO₂ to HfO₂, which should shift nothing, yet its vacuum step lies 0.26 ± 0.05 V from that of the stack with no layer, for an unknown cause. So the zero of these shifts is unsure by about that much, and those from the blank were mostly more negative than the measured ones.", "threshold_shift_of_all_cells_V": {"mean": -0.618, "standard_error": 0.074, "cells": 128, "mean_from_the_stack_with_no_layer": -0.353}, "r2SCAN": {"vacuum_step_hafnia_less_silica_eV": -1.216, "slab_gap_eV": 3.33, "highest_filled_state_shares": {"O": 0.84, "Si": 0.0, "Hf": 0.03, "Gd": 0.12, "Sr": 0.0}, "lowest_empty_state_shares": {"O": 0.22, "Si": 0.0, "Hf": 0.76, "Gd": 0.02, "Sr": 0.0}, "threshold_shift_V": 0.25, "largest_force_left_eV_per_angstrom": 0.087, "dopants": {"Gd": {"effective_coordination_number": 5.18, "oxygen_bond_angstrom": 2.276, "share_of_its_oxygens_on_Si": 0.58, "share_of_its_oxygens_on_Hf": 0.62}, "Sr": {"effective_coordination_number": 4.85, "oxygen_bond_angstrom": 2.57, "share_of_its_oxygens_on_Si": 0.73, "share_of_its_oxygens_on_Hf": 0.27}}, "Si_O_Si_bridges": 39, "oxygens_on_one_Si": 18, "O_O_bonds": 0}, "HSE06_on_that_structure": {"slab_gap_eV": 4.413}, "structure_from_the_learned_potentials": {"cell_angstrom": [10.5, 10.5, 29.0], "elements": "O Si Si Si O O O Si O O O O O O O Si O O Si Si O O Si O O Si O O Si O Si O Si O Si O O O Si O O O O O Si Si O O O Si O O O O Si O O Si O O O O O Si O Si O Si Si Si O O O O Hf O O O Hf Hf O Hf O Hf Hf O O Hf O O O O Hf O O O O Hf Hf O O O Hf O O Hf O O O O Hf O Hf Hf O O Hf Hf Hf O O O O O O O O O Hf O O Hf Hf Hf Hf O O O O Hf O O O O Gd Gd O O O O Gd O Gd O Gd O O Gd O O O Sr Sr", "tags": "0001010110010101001110110111000101111000000100001001010101111010110001011212121111122222121211121222222211212221121212112122121111212212112221111111111111111111111", "positions_angstrom": [[7.743, 0.365, 5.418], [9.655, 6.299, 8.036], [7.18, 1.645, 6.293], [9.175, 7.196, 11.071], [1.966, 5.513, 5.62], [2.756, 3.882, 9.557], [10.245, 7.582, 7.251], [2.416, 9.555, 10.139], [9.365, 0.951, 10.223], [6.762, 8.245, 5.223], [7.498, 1.3, 7.871], [1.14, 1.971, 11.0], [8.402, 5.485, 7.386], [3.602, 9.548, 18.002], [0.429, 5.288, 7.958], [1.44, 3.618, 14.589], [3.124, 0.401, 6.644], [3.268, 7.054, 7.382], [10.088, 9.57, 16.892], [3.67, 4.098, 10.883], [7.863, 6.909, 11.941], [9.973, 4.476, 5.666], [3.809, 6.923, 10.96], [3.053, 5.541, 11.425], [5.882, 6.712, 7.211], [0.426, 5.967, 13.313], [9.259, 8.811, 11.033], [7.213, 10.091, 9.984], [1.796, 0.036, 7.514], [5.55, 1.588, 6.093], [4.544, 6.226, 7.969], [2.798, 8.169, 10.828], [3.195, 3.532, 8.06], [9.233, 6.625, 9.559], [2.617, 1.423, 11.572], [3.299, 0.396, 10.463], [3.024, 3.542, 14.525], [1.057, 1.199, 8.408], [6.973, 10.341, 8.42], [4.412, 6.795, 5.084], [4.245, 4.676, 7.586], [9.366, 8.758, 5.232], [4.045, 2.17, 8.169], [4.607, 6.658, 9.55], [7.913, 9.271, 5.812], [8.308, 4.665, 5.989], [7.144, 5.593, 5.185], [2.264, 9.379, 8.56], [5.252, 4.252, 10.789], [2.872, 6.86, 5.804], [5.365, 10.351, 8.062], [4.761, 7.255, 12.236], [7.734, 9.245, 7.461], [2.689, 7.694, 16.301], [6.051, 6.814, 5.599], [0.911, 9.992, 10.534], [7.751, 3.126, 5.963], [8.493, 10.244, 10.999], [0.635, 9.628, 18.162], [10.403, 8.551, 15.729], [9.779, 6.249, 14.447], [1.903, 3.441, 7.048], [10.482, 6.597, 11.895], [0.908, 4.65, 6.526], [3.413, 2.804, 11.834], [3.147, 9.23, 16.465], [0.64, 10.018, 6.543], [0.274, 8.526, 6.052], [4.538, 0.976, 7.211], [0.461, 0.941, 9.937], [1.712, 7.989, 5.414], [8.235, 0.185, 12.508], [8.653, 5.642, 17.944], [2.217, 5.819, 22.095], [9.938, 2.342, 19.775], [10.19, 2.324, 21.888], [6.045, 7.564, 20.363], [2.218, 9.32, 22.098], [4.586, 2.49, 19.8], [4.753, 5.929, 19.855], [5.324, 5.507, 14.462], [9.997, 5.824, 19.715], [8.809, 9.079, 17.803], [3.684, 9.318, 23.495], [6.348, 0.575, 22.393], [7.463, 2.326, 22.096], [4.935, 5.824, 21.911], [6.348, 7.573, 22.394], [8.728, 2.565, 17.972], [4.978, 0.572, 23.868], [3.47, 4.772, 17.073], [7.794, 4.075, 23.912], [9.922, 9.131, 19.82], [6.03, 4.114, 20.261], [0.845, 3.988, 20.181], [7.46, 9.325, 22.098], [0.68, 7.595, 20.3], [3.683, 2.318, 23.495], [8.94, 2.323, 23.476], [10.233, 7.574, 23.843], [7.792, 0.576, 23.911], [10.189, 5.822, 21.888], [3.682, 5.818, 23.493], [4.935, 9.324, 21.912], [8.725, 7.498, 19.717], [2.25, 0.564, 18.607], [2.535, 7.568, 23.912], [8.844, 0.523, 19.754], [2.536, 4.068, 23.911], [4.979, 7.57, 23.868], [1.104, 0.568, 22.376], [6.266, 9.247, 18.398], [2.078, 4.07, 18.331], [1.104, 4.068, 22.373], [3.913, 0.516, 20.01], [2.535, 0.568, 23.916], [7.291, 4.095, 18.548], [8.94, 5.822, 23.476], [4.74, 3.976, 15.768], [1.79, 6.548, 14.007], [10.234, 4.07, 23.844], [8.806, 4.066, 20.019], [10.231, 0.573, 23.844], [4.979, 4.072, 23.87], [2.151, 0.069, 16.411], [4.936, 2.325, 21.912], [6.199, 2.106, 18.759], [3.574, 7.466, 19.626], [4.719, 9.05, 19.717], [3.496, 4.278, 19.792], [2.218, 2.317, 22.098], [7.404, 7.428, 17.983], [1.103, 7.569, 22.374], [8.939, 9.323, 23.476], [10.102, 2.395, 16.364], [7.462, 5.824, 22.096], [0.912, 4.207, 16.052], [8.866, 3.211, 15.223], [7.794, 7.573, 23.91], [6.348, 4.074, 22.394], [10.189, 9.323, 21.888], [9.455, 0.466, 16.336], [0.979, 0.634, 20.236], [0.893, 2.079, 14.706], [7.831, 5.134, 15.176], [6.257, 5.446, 12.222], [0.796, 2.282, 18.146], [6.573, 4.052, 16.639], [0.895, 5.75, 18.247], [7.684, 4.314, 13.178], [3.227, 1.138, 14.772], [3.266, 2.261, 18.242], [7.533, 0.57, 17.984], [4.118, 9.391, 15.165], [3.886, 7.238, 14.306], [6.066, 5.919, 18.357], [7.436, 7.327, 16.006], [0.836, 6.577, 16.194], [2.54, 0.562, 12.89], [0.665, 4.32, 13.308], [4.96, 2.064, 15.55], [9.174, 2.521, 12.859], [8.487, 8.534, 14.04]]}, "structure_after_r2SCAN": {"cell_angstrom": [10.5, 10.5, 29.0], "elements": "O Si Si Si O O O Si O O O O O O O Si O O Si Si O O Si O O Si O O Si O Si O Si O Si O O O Si O O O O O Si Si O O O Si O O O O Si O O Si O O O O O Si O Si O Si Si Si O O O O Hf O O O Hf Hf O Hf O Hf Hf O O Hf O O O O Hf O O O O Hf Hf O O O Hf O O Hf O O O O Hf O Hf Hf O O Hf Hf Hf O O O O O O O O O Hf O O Hf Hf Hf Hf O O O O Hf O O O O Gd Gd O O O O Gd O Gd O Gd O O Gd O O O Sr Sr", "tags": "0001010110010101001110110111000101111000000100001001010101111010110001011212121111122222121211121222222211212221121212112122121111212212112221111111111111111111111", "positions_angstrom": [[7.743, 0.365, 5.418], [9.655, 6.299, 8.036], [7.18, 1.645, 6.293], [9.27, 7.254, 11.066], [1.966, 5.513, 5.62], [2.763, 3.871, 9.569], [10.245, 7.582, 7.251], [2.423, 9.533, 10.139], [9.378, 0.965, 10.156], [6.762, 8.245, 5.223], [7.498, 1.3, 7.871], [1.152, 1.94, 11.027], [8.402, 5.485, 7.386], [3.888, 9.784, 17.958], [0.429, 5.288, 7.958], [1.711, 3.856, 14.523], [3.124, 0.401, 6.644], [3.268, 7.054, 7.382], [10.368, 9.842, 16.826], [3.712, 4.056, 10.881], [8.017, 6.912, 12.005], [9.973, 4.476, 5.666], [3.857, 6.928, 10.957], [3.174, 5.52, 11.455], [5.882, 6.712, 7.211], [0.658, 6.164, 13.242], [9.245, 8.867, 10.986], [7.199, 10.131, 9.993], [1.796, 0.036, 7.514], [5.55, 1.588, 6.093], [4.544, 6.226, 7.969], [2.806, 8.137, 10.803], [3.195, 3.532, 8.06], [9.26, 6.636, 9.564], [2.635, 1.38, 11.581], [3.305, 0.38, 10.444], [3.302, 3.827, 14.471], [1.057, 1.199, 8.408], [6.973, 10.341, 8.42], [4.412, 6.795, 5.084], [4.245, 4.676, 7.586], [9.366, 8.758, 5.232], [4.045, 2.17, 8.169], [4.635, 6.637, 9.544], [7.913, 9.271, 5.812], [8.308, 4.665, 5.989], [7.144, 5.593, 5.185], [2.264, 9.379, 8.56], [5.29, 4.153, 10.721], [2.872, 6.86, 5.804], [5.365, 10.351, 8.062], [4.861, 7.334, 12.162], [7.734, 9.245, 7.461], [2.902, 7.968, 16.253], [6.051, 6.814, 5.599], [0.922, 9.984, 10.539], [7.751, 3.126, 5.963], [8.5, 10.308, 10.978], [0.92, 9.908, 18.09], [10.663, 8.834, 15.647], [10.011, 6.456, 14.374], [1.903, 3.441, 7.048], [10.658, 6.755, 11.819], [0.908, 4.65, 6.526], [3.423, 2.771, 11.854], [3.431, 9.482, 16.422], [0.64, 10.018, 6.543], [0.274, 8.526, 6.052], [4.538, 0.976, 7.211], [0.474, 0.935, 9.935], [1.712, 7.989, 5.414], [8.335, 0.275, 12.495], [8.949, 5.921, 17.913], [2.494, 6.077, 22.02], [10.233, 2.606, 19.709], [10.468, 2.582, 21.814], [6.321, 7.814, 20.302], [2.495, 9.578, 22.023], [4.882, 2.745, 19.745], [5.054, 6.182, 19.794], [5.597, 5.67, 14.407], [10.272, 6.09, 19.662], [9.106, 9.315, 17.739], [3.961, 9.576, 23.42], [6.625, 0.833, 22.319], [7.74, 2.584, 22.021], [5.213, 6.082, 21.836], [6.625, 7.831, 22.319], [9.04, 2.863, 17.914], [5.256, 0.83, 23.793], [3.744, 5.018, 17.033], [8.071, 4.333, 23.837], [10.215, 9.393, 19.752], [6.323, 4.38, 20.206], [1.145, 4.228, 20.136], [7.738, 9.583, 22.024], [0.962, 7.86, 20.224], [3.961, 2.576, 23.421], [9.218, 2.581, 23.401], [10.51, 7.832, 23.768], [8.07, 0.834, 23.836], [10.466, 6.081, 21.814], [3.96, 6.076, 23.418], [5.212, 9.582, 21.837], [9.017, 7.768, 19.666], [2.554, 0.821, 18.555], [2.813, 7.826, 23.837], [9.154, 0.789, 19.66], [2.813, 4.326, 23.836], [5.256, 7.828, 23.794], [1.381, 0.827, 22.302], [6.558, 9.488, 18.363], [2.376, 4.312, 18.316], [1.381, 4.326, 22.299], [4.216, 0.772, 19.938], [2.812, 0.826, 23.842], [7.591, 4.37, 18.497], [9.218, 6.08, 23.401], [5.004, 4.186, 15.743], [2.017, 6.77, 13.924], [10.511, 4.328, 23.769], [9.103, 4.325, 19.965], [10.508, 0.831, 23.769], [5.256, 4.33, 23.795], [2.47, 0.344, 16.368], [5.214, 2.583, 21.838], [6.507, 2.379, 18.734], [3.873, 7.706, 19.555], [5.003, 9.292, 19.656], [3.801, 4.533, 19.74], [2.496, 2.575, 22.023], [7.692, 7.681, 17.933], [1.38, 7.828, 22.299], [9.217, 9.581, 23.401], [10.396, 2.675, 16.333], [7.74, 6.082, 22.022], [1.178, 4.444, 15.979], [9.157, 3.449, 15.174], [8.071, 7.831, 23.836], [6.625, 4.332, 22.32], [10.466, 9.581, 21.814], [9.746, 0.751, 16.293], [1.281, 0.888, 20.175], [1.188, 2.31, 14.661], [8.034, 5.335, 15.03], [6.353, 5.438, 12.123], [1.098, 2.538, 18.095], [6.834, 4.293, 16.61], [1.166, 5.953, 18.209], [7.79, 4.298, 13.097], [3.488, 1.362, 14.652], [3.557, 2.52, 18.207], [7.803, 0.829, 17.877], [4.422, 9.61, 15.133], [4.139, 7.436, 14.288], [6.378, 6.168, 18.308], [7.692, 7.574, 15.966], [1.043, 6.821, 16.163], [2.595, 0.504, 12.891], [0.907, 4.523, 13.242], [5.235, 2.292, 15.498], [9.386, 2.589, 12.876], [8.763, 8.72, 14.002]]}, "run_times": ["melt and quench of 2 cells with the learned potential PET-MAD, 64 runs (163 atoms): 2,127 to 6,183 s each on 4 vCPUs (AMD EPYC, Intel Xeon).", "r²SCAN relaxation in VASP, 128 runs (163 atoms): 764 to 6,133 s each on 16 vCPUs (AMD EPYC, Intel Xeon).", "HSE06 single point in VASP, 4 runs (163 atoms): 1,410 to 1,821 s each on 16 vCPUs (AMD EPYC, Intel Xeon)."]}